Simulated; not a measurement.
{"formula": "RbNdTa2O7", "space_group": "P4/mmm", "property": "electric field gradients and quadrupole couplings", "method": {"name": "r²SCAN", "program": "our DFT code", "known_error": "In our tests on 74 crystals, 83 quadrupole couplings of various elements lay typically 10% from the measured ones, and within 25% four times in five, though small ones can be far off."}, "notes": ["The gradients are for atoms at rest. Vzz is the tensor's principal value of largest size. A coupling is the size of eQVzz/h, for the isotope's tabulated quadrupole moment Q (Stone, IAEA, INDC(NDS)-0833, 2021). A site's number counts its element's sites in the structure's order.", "Spin–orbit coupling is left out, which can move the gradients at and beside Ta. In our tests it moved some heavy elements' by next to nothing, and Bi's in Bi₂Se₃ by over half.", "Any hyperfine field from the 4f moments of Nd is left out.", "The remaining notes are on the crystal's structure and ground state.", "Nd is calculated as trivalent, with its 4f electrons held in the core, so their moment and levels are left out. Its PAW file is pslibrary's, regenerated with an added f projector that was set by agreement with VASP.", "The gap in r²SCAN is usually too narrow, but the 4f levels that are left out, above all Pr's and Tb's, can really lie inside a wide gap, and make the real one narrower still.", "The ground state's values with spin–orbit coupling are our DFT code's without it, plus the changes that VASP finds in r²SCAN, since our DFT code can't add it with our PAW files that hold 4f electrons in the core."], "structure": {"cell": {"a": 3.864, "c": 11.187}, "sites": [["Rb", "1a", 0, 0, 0], ["Nd", "1b", 0, 0, 0.5], ["Ta", "2h", 0.5, 0.5, 0.2985], ["O", "1d", 0.5, 0.5, 0.5], ["O", "2h", 0.5, 0.5, 0.1388], ["O", "4i", 0, 0.5, 0.3381]], "relaxed_in": "r²SCAN", "starting_structure": "a calculated one from the Open Quantum Materials Database"}, "values": {"sites": {"Rb": {"Vzz_1e21_V_per_m2": 1.99, "asymmetry": 0.0, "Vzz_axis": "along c", "isotope": "87Rb", "quadrupole_coupling_size_MHz": 6.41, "highest_NQR_line_MHz": 3.2}, "Nd": {"Vzz_1e21_V_per_m2": null}, "Ta": {"Vzz_1e21_V_per_m2": -13.6, "asymmetry": 0.0, "isotope": "181Ta", "quadrupole_coupling_size_MHz": 1043, "highest_NQR_line_MHz": 223}, "O1": {"Vzz_1e21_V_per_m2": 0.049, "asymmetry": 0.0, "isotope": "17O", "quadrupole_coupling_size_MHz": 0.031, "highest_NQR_line_MHz": 0.009}, "O2": {"Vzz_1e21_V_per_m2": -5.01, "asymmetry": 0.0, "isotope": "17O", "quadrupole_coupling_size_MHz": 3.1, "highest_NQR_line_MHz": 0.931}, "O3": {"Vzz_1e21_V_per_m2": -2.67, "asymmetry": 0.6, "isotope": "17O", "quadrupole_coupling_size_MHz": 1.65, "highest_NQR_line_MHz": 0.467}}}, "ground_state": {"method": "r²SCAN", "program": "our DFT code", "energy_above_hull_meV_per_atom": 42, "magnetic_order_without_4f_moments": "none"}, "notes_on_the_results": {"notes": ["In 10²¹ V/m², Vzz comes out as +3.75 (asymmetry 0.00) at Nd. That isn't given as a value, since the 4f electrons are frozen as a round shell, which leaves out their own gradient."]}, "run_times": {"this_property": ["Our DFT code, r²SCAN single point with electric field gradients (11 atoms, 256 k-points): 7 s on 4 vCPUs (AMD EPYC)."]}}